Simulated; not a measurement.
{"formula": "BaYAu2Sb2", "space_group": "P-3m1", "property": "Mössbauer parameters", "of": {"nucleus": "121Sb"}, "method": {"name": "r²SCAN+rVV10", "program": "dft", "known_error": "In our tests its isomer shifts missed 16 measured ones by 0.5 mm/s on average, and its quadrupole couplings missed 83 measured ones of various elements, three of them Sb's, by 10% in the median."}, "notes": ["The parameters are for atoms at rest. Velocities are for the γ ray of 37.13 keV. The coupling is eQVzz, for the ground level's tabulated quadrupole moment Q of −543 mb (Stone, IAEA, INDC(NDS)-0833, 2021).", "The isomer shift is against InSb, from the density at the nucleus by a straight line that is fitted to the measured shifts of 16 sites. In our tests that line put InSb itself at +0.47 mm/s, and not at zero. How well it ranks similar crystals hasn't been tested.", "Spin–orbit coupling is left out, which can move the gradients at and beside Au and Sb. In our tests it moved some heavy elements' by next to nothing, and Bi's in Bi₂Se₃ by over half."], "structure": {"cell": {"a": 4.624, "c": 8.828}, "sites": [["Ba", "1a", 0, 0, 0], ["Y", "1b", 0, 0, 0.5], ["Au", "2d", "1/3", "2/3", 0.3167], ["Sb", "2d", "1/3", "2/3", 0.7398]], "relaxed_in": "r²SCAN+rVV10", "starting_structure": "a calculated one from the Alexandria database"}, "values": {"sites": {"Sb": {"isomer_shift_mm_per_s": 1.3, "quadrupole_coupling_mm_per_s": 5.1, "Vzz_1e21_V_per_m2": -11.6, "asymmetry": 0, "Vzz_axis": "along c"}}}, "ground_state": {"method": "r²SCAN+rVV10", "program": "dft", "energy_above_hull_meV_per_atom": 65, "magnetic_order": "none"}, "notes_on_the_results": {"notes": ["By Löwdin's projections, Sb's valence shell holds 1.57 s and 3.90 p electrons, of which the p orbital along the axis of Vzz holds 1.37 electrons, and the two across it 1.26 each on average. These counts move charge from anions to cations, so they compare only between sites with like neighbours, and to about 0.03 electron. In our tests an imbalance of under 0.2 electron followed the gradient poorly. In a few test crystals an s electron was worth about −19 mm/s of shift, and a p electron +1."]}, "run_times": {"this_property": ["r²SCAN+rVV10 single point with electric field gradients, 2 runs (6 atoms): 10 s (1,536 k-points) and 13 s (3,000 k-points) on 16 vCPUs (AMD EPYC).", "r²SCAN+rVV10 single point (6 atoms, 648 k-points): 21 s on 4 vCPUs (AMD EPYC).", "Together these used 7.5 vCPU-minutes."]}}